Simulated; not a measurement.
{"material": "amorphous Si₁O₁.₂₂N₀.₅₂ on SiGe", "family": "amorphous insulators on silicon, germanium and other cubic channels", "design": {"channel": "SiGe", "host": "Si", "guest": null, "share": 0.5, "nitrogen": 0.3}, "what": "one periodic stack of amorphous Si₁O₁.₂₂N₀.₅₂ and SiGe(001), with two interfaces", "formula": "Ge44N32O74Si97", "method": "A stack is periodic, with two abrupt interfaces on SiGe(001), and has no native oxide, interlayer, hydrogen or fixed charge. The insulator has just enough extra anions to take the electrons of the faces' cut bonds. The channel is an unstrained, ordered cell of eight atoms, and not a random alloy. The insulator was melted and quenched between the faces by the learned potential PET-MAD, with every mass set to 25 u, under restraints that keep the channel whole, its back bonds free of anions, the anions apart and the film unpolarised. Then r²SCAN relaxed it for up to about eight steps at one k-point, with the channel's inner planes held, and lined up the two sides by the potentials at their atoms. The insulator's edges are medians over 6 cells of the glass alone, which PET-MAD quenched and r²SCAN relaxed. They are from PBE0 with 1/ε∞ of exact exchange, in one snapshot of PET-MAD's zero-point and 300 K vibrations. The channel's edges are HSE06's at r²SCAN's lattice, with the valence edge raised as spin–orbit coupling raises r²SCAN's. The code is our DFT code, but for the channel's lattice and spin–orbit shift and the glass's ε∞, which are VASP's.", "check_against_measurements": {"summary": "This method failed its check, against internal photoemission from one group on 12 channels and photoemission from seven groups on silicon. Between channels, a change in the insulator's conduction edge over the channel's valence edge was 0.68 eV off (root mean square), where 0.5 was allowed and predicting no change gives 0.70. A change of insulator was 0.69 eV off for electrons, against 0.64, and 0.87 for holes, against 0.92. Without silica, both were about twice as far off as predicting no change. Against internal photoemission, the conduction edges of insulators other than silica lay 0.5 eV too low on silicon, on average, and 0.5 eV too high on germanium. Barriers for holes were 0.7 eV too high on average, and Al₂O₃'s and HfO₂'s on silicon 0.9 to 2.3 eV too high. Nine of the alloy channels weren't compared, SiGe among them. The channel's gap, which the barrier for electrons subtracts, is unchecked, as are the density, the permittivity and the bonds.", "properties": {}}, "caveats": ["The potential feels no long-range field, and it sets where the ions near the interface end up, and so the interface's dipole. Melting eight pairs again in r²SCAN moved their mean barriers by up to 0.7 eV, and the standard errors leave that out.", "A stack has a gap if r²SCAN gives it over 0.3 eV at its one k-point. The others are averaged in, and the mean is unsound if they are the majority.", "By our own rule, a cell is partly crystallised if its cations' strongest Bragg peak is over half a perfect crystal's. Glassy ones have 0.15 to 0.4 of it, and some lie between.", "The hybrid's gaps of these glasses can miss those of real films by about 2 eV either way. Silica's is 9.9 eV against a measured 8.9 (Afanas'ev and Stesmans, 2000)."], "this_stack": {"electron_barrier_ev": null, "hole_barrier_ev": null, "r2scan_gap_at_one_k_point_ev": 0.026}, "mean_of_all_stacks": {"electron_barrier_ev": null, "hole_barrier_ev": null, "percent_with_a_gap": 30.0}, "partly_crystallised": false, "strongest_bragg_peak_of_the_cations": 0.192, "mean_atom_of_the_channel_faces": {"bonds_to_insulator_anions": 1.812, "bonds_to_insulator_cations": 0.188, "bonds_along_the_face": 0.0, "share_with_under_four_bonds": 0.188}, "largest_force_left_ev_angstrom": 1.243, "quench_ps": 13.8, "structure_from_learned_potential": {"lattice_angstrom": [[11.106, 0.0, 0.0], [0.0, 11.106, 0.0], [0.0, 0.0, 32.58]], "sites_fractional": [["Si", 0.9976, 0.9697, 0.4276], ["Ge", 0.2887, 0.267, 0.4343], ["Si", 0.9849, 0.4923, 0.4355], ["Ge", 0.2639, 0.7523, 0.4202], ["Si", 0.4856, 0.95, 0.4197], ["Ge", 0.6877, 0.1437, 0.4199], ["Si", 0.5233, 0.4545, 0.4274], ["Ge", 0.7907, 0.7669, 0.4254], ["Si", 0.1162, 0.3646, 0.3929], ["Ge", 0.3892, 0.1211, 0.3863], ["Si", 0.1212, 0.8675, 0.3802], ["Ge", 0.3995, 0.6054, 0.3873], ["Si", 0.6427, 0.3469, 0.3826], ["Ge", 0.8831, 0.1113, 0.3867], ["Si", 0.634, 0.8601, 0.3801], ["Ge", 0.8938, 0.6184, 0.383], ["Si", 0.0034, 0.2456, 0.3443], ["Ge", 0.2479, 0.0047, 0.3424], ["Si", 0.0021, 0.747, 0.3387], ["Ge", 0.245, 0.4949, 0.3459], ["Si", 0.5041, 0.248, 0.3404], ["Ge", 0.7493, 0.9993, 0.3402], ["Si", 0.5024, 0.7406, 0.3407], ["Ge", 0.75, 0.498, 0.3429], ["Si", 0.1223, 0.125, 0.2983], ["Ge", 0.3778, 0.375, 0.2983], ["Si", 0.1223, 0.625, 0.2983], ["Ge", 0.3778, 0.875, 0.2983], ["Si", 0.6223, 0.125, 0.2983], ["Ge", 0.8778, 0.375, 0.2983], ["Si", 0.6223, 0.625, 0.2983], ["Ge", 0.8778, 0.875, 0.2983], ["Si", 0.0027, 0.0, 0.2557], ["Ge", 0.2472, 0.25, 0.2557], ["Si", 0.0027, 0.5, 0.2557], ["Ge", 0.2472, 0.75, 0.2557], ["Si", 0.5027, 0.0, 0.2557], ["Ge", 0.7472, 0.25, 0.2557], ["Si", 0.5027, 0.5, 0.2557], ["Ge", 0.7472, 0.75, 0.2557], ["Si", 0.1223, 0.375, 0.2131], ["Ge", 0.3778, 0.125, 0.2131], ["Si", 0.1223, 0.875, 0.2131], ["Ge", 0.3778, 0.625, 0.2131], ["Si", 0.6223, 0.375, 0.2131], ["Ge", 0.8778, 0.125, 0.2131], ["Si", 0.6223, 0.875, 0.2131], ["Ge", 0.8778, 0.625, 0.2131], ["Si", 0.0027, 0.25, 0.1704], ["Ge", 0.2472, 0.0, 0.1704], ["Si", 0.0027, 0.75, 0.1704], ["Ge", 0.2472, 0.5, 0.1704], ["Si", 0.5027, 0.25, 0.1704], ["Ge", 0.7472, 0.0, 0.1704], ["Si", 0.5027, 0.75, 0.1704], ["Ge", 0.7472, 0.5, 0.1704], ["Si", 0.1223, 0.125, 0.1278], ["Ge", 0.3778, 0.375, 0.1278], ["Si", 0.1223, 0.625, 0.1278], ["Ge", 0.3778, 0.875, 0.1278], ["Si", 0.6223, 0.125, 0.1278], ["Ge", 0.8778, 0.375, 0.1278], ["Si", 0.6223, 0.625, 0.1278], ["Ge", 0.8778, 0.875, 0.1278], ["Si", 0.9952, 0.0088, 0.0846], ["Ge", 0.2429, 0.2618, 0.0824], ["Si", 0.0026, 0.5019, 0.0887], ["Ge", 0.2443, 0.7587, 0.0849], ["Si", 0.501, 0.0032, 0.0822], ["Ge", 0.7359, 0.2591, 0.0842], ["Si", 0.496, 0.5039, 0.0844], ["Ge", 0.7375, 0.7642, 0.0849], ["Si", 0.1137, 0.3977, 0.04], ["Ge", 0.3909, 0.1487, 0.0403], ["Si", 0.1102, 0.8797, 0.0431], ["Ge", 0.3902, 0.6467, 0.0423], ["Si", 0.6138, 0.3869, 0.0388], ["Ge", 0.8673, 0.1361, 0.041], ["Si", 0.6094, 0.8726, 0.0345], ["Ge", 0.8865, 0.6417, 0.0533], ["Si", 0.9492, 0.3028, 0.0027], ["Ge", 0.2382, 0.0238, 0.0077], ["Si", 0.9978, 0.7217, 0.9977], ["Ge", 0.2262, 0.5582, 0.0011], ["Si", 0.5345, 0.2456, 0.9847], ["Ge", 0.7194, 0.0377, 0.9934], ["Si", 0.5668, 0.6958, 0.9842], ["Ge", 0.761, 0.5267, 0.0088], ["O", 0.619, 0.5155, 0.9005], ["Si", 0.6696, 0.1757, 0.903], ["N", 0.2931, 0.7944, 0.7996], ["Si", 0.0514, 0.2775, 0.7093], ["Si", 0.8587, 0.3513, 0.9345], ["O", 0.3188, 0.4706, 0.5946], ["N", 0.8663, 0.0146, 0.6729], ["O", 0.6093, 0.628, 0.7993], ["Si", 0.5045, 0.4936, 0.9307], ["N", 0.082, 0.4152, 0.7248], ["Si", 0.3367, 0.859, 0.7524], ["O", 0.2831, 0.0136, 0.9001], ["Si", 0.3992, 0.4231, 0.6342], ["Si", 0.0811, 0.023, 0.5698], ["Si", 0.3826, 0.82, 0.8431], ["O", 0.5119, 0.7758, 0.8646], ["O", 0.5164, 0.7672, 0.6459], ["O", 0.5132, 0.5568, 0.9752], ["O", 0.1003, 0.8742, 0.8915], ["O", 0.0951, 0.5458, 0.463], ["Si", 0.8056, 0.7567, 0.9422], ["Si", 0.2475, 0.5943, 0.582], ["O", 0.21, 0.5911, 0.5335], ["Si", 0.9787, 0.6211, 0.6187], ["N", 0.5758, 0.1683, 0.8584], ["O", 0.0249, 0.8442, 0.7845], ["O", 0.8924, 0.7029, 0.9053], ["Si", 0.404, 0.2152, 0.5183], ["Si", 0.1595, 0.7968, 0.6855], ["N", 0.8858, 0.4719, 0.9026], ["Si", 0.7597, 0.6186, 0.8015], ["Si", 0.5809, 0.6287, 0.6478], ["O", 0.3708, 0.1477, 0.56], ["O", 0.2186, 0.7429, 0.4721], ["N", 0.9717, 0.2608, 0.9516], ["N", 0.5795, 0.0572, 0.7736], ["O", 0.1207, 0.6163, 0.6054], ["Si", 0.8583, 0.3985, 0.6563], ["Si", 0.7491, 0.5458, 0.4862], ["Si", 0.3121, 0.052, 0.8076], ["Si", 0.9718, 0.5877, 0.9193], ["O", 0.0834, 0.0614, 0.4558], ["O", 0.7073, 0.2751, 0.5164], ["Si", 0.2223, 0.4964, 0.9305], ["O", 0.5062, 0.3228, 0.6315], ["Si", 0.9291, 0.9024, 0.6408], ["O", 0.3425, 0.7051, 0.59], ["O", 0.1218, 0.6515, 0.6884], ["Si", 0.0374, 0.0959, 0.5028], ["O", 0.008, 0.7129, 0.5106], ["O", 0.3607, 0.2722, 0.8716], ["O", 0.4905, 0.1248, 0.4929], ["Si", 0.1038, 0.5552, 0.7249], ["O", 0.182, 0.0347, 0.8306], ["Si", 0.353, 0.3117, 0.9189], ["N", 0.4538, 0.7962, 0.7321], ["Si", 0.5094, 0.188, 0.6562], ["N", 0.3301, 0.0138, 0.7567], ["O", 0.4652, 0.5436, 0.6499], ["Si", 0.8862, 0.7888, 0.5001], ["N", 0.1238, 0.602, 0.908], ["O", 0.7912, 0.3938, 0.6109], ["O", 0.7107, 0.0792, 0.4789], ["O", 0.9086, 0.8195, 0.9727], ["O", 0.5077, 0.3938, 0.8229], ["Si", 0.7886, 0.1565, 0.5145], ["O", 0.3896, 0.1737, 0.9425], ["N", 0.6114, 0.9552, 0.5455], ["O", 0.6685, 0.5974, 0.6104], ["O", 0.1731, 0.2034, 0.6951], ["O", 0.8014, 0.9291, 0.7719], ["O", 0.9905, 0.1658, 0.7358], ["O", 0.7541, 0.4449, 0.6882], ["Si", 0.7019, 0.535, 0.7221], ["Si", 0.4632, 0.2599, 0.8373], ["O", 0.6634, 0.9475, 0.8421], ["Si", 0.1412, 0.7511, 0.7918], ["O", 0.209, 0.0057, 0.5908], ["O", 0.6152, 0.4488, 0.7516], ["O", 0.8939, 0.5855, 0.5789], ["Si", 0.7161, 0.9948, 0.657], ["N", 0.7652, 0.906, 0.6173], ["Si", 0.7715, 0.9471, 0.8753], ["N", 0.4436, 0.2049, 0.7083], ["O", 0.3049, 0.3715, 0.6676], ["N", 0.6397, 0.6536, 0.6953], ["O", 0.0875, 0.1572, 0.5455], ["O", 0.1531, 0.1239, 0.9752], ["N", 0.7408, 0.3104, 0.9025], ["Si", 0.1327, 0.6501, 0.4967], ["N", 0.7435, 0.4801, 0.8281], ["O", 0.0825, 0.124, 0.8973], ["O", 0.4991, 0.3452, 0.9455], ["N", 0.3918, 0.1869, 0.7986], ["N", 0.7167, 0.6623, 0.9726], ["O", 0.9175, 0.1753, 0.4917], ["O", 0.7594, 0.1324, 0.7295], ["Si", 0.1078, 0.2089, 0.9377], ["N", 0.4198, 0.9683, 0.8338], ["N", 0.7753, 0.6944, 0.4772], ["N", 0.9031, 0.8708, 0.453], ["O", 0.2856, 0.2373, 0.4886], ["Si", 0.701, 0.0056, 0.7451], ["N", 0.7094, 0.4991, 0.5358], ["O", 0.9879, 0.9751, 0.6018], ["O", 0.9688, 0.5948, 0.9696], ["O", 0.8331, 0.7314, 0.8169], ["O", 0.507, 0.7631, 0.9453], ["Si", 0.5829, 0.0119, 0.5014], ["O", 0.1452, 0.7062, 0.997], ["Si", 0.7469, 0.9443, 0.5672], ["O", 0.9527, 0.5117, 0.6513], ["O", 0.8112, 0.0805, 0.5551], ["N", 0.6158, 0.4745, 0.469], ["Si", 0.3412, 0.0603, 0.5991], ["O", 0.8661, 0.4706, 0.4647], ["O", 0.4156, 0.9339, 0.6034], ["Si", 0.307, 0.228, 0.6807], ["Si", 0.3852, 0.0277, 0.9334], ["Si", 0.5583, 0.037, 0.8265], ["Si", 0.8829, 0.1395, 0.7019], ["O", 0.7759, 0.0759, 0.898], ["Si", 0.6037, 0.4781, 0.8004], ["Si", 0.5715, 0.7941, 0.704], ["O", 0.402, 0.3819, 0.4394], ["O", 0.1209, 0.6247, 0.7669], ["Si", 0.8917, 0.8614, 0.8034], ["N", 0.3615, 0.1414, 0.6415], ["N", 0.9256, 0.2727, 0.6752], ["Si", 0.5614, 0.8368, 0.9069], ["O", 0.0575, 0.8862, 0.6713], ["N", 0.6351, 0.1525, 0.959], ["N", 0.7167, 0.8475, 0.9121], ["N", 0.6298, 0.1122, 0.6471], ["O", 0.3484, 0.9554, 0.9744], ["O", 0.5447, 0.9229, 0.464], ["Si", 0.4468, 0.1212, 0.7522], ["O", 0.0464, 0.9613, 0.5244], ["N", 0.202, 0.3345, 0.931], ["O", 0.9337, 0.7504, 0.6334], ["N", 0.3644, 0.4793, 0.9114], ["O", 0.2981, 0.7647, 0.8802], ["Si", 0.7433, 0.4519, 0.8794], ["O", 0.4825, 0.34, 0.5266], ["O", 0.8023, 0.59, 0.7543], ["O", 0.8924, 0.929, 0.8484], ["O", 0.2022, 0.824, 0.7325], ["Si", 0.6157, 0.389, 0.5151], ["Si", 0.3835, 0.806, 0.6233], ["Si", 0.766, 0.5166, 0.5843], ["N", 0.6597, 0.9187, 0.7024], ["Si", 0.1553, 0.7374, 0.8811], ["O", 0.8324, 0.8498, 0.5398], ["O", 0.5093, 0.9732, 0.915], ["N", 0.8307, 0.393, 0.9847], ["Si", 0.1531, 0.0078, 0.8793], ["O", 0.3585, 0.8807, 0.421], ["O", 0.2796, 0.809, 0.6575], ["O", 0.1025, 0.7016, 0.8373]]}, "structure_after_r2scan": {"lattice_angstrom": [[11.106, 0.0, 0.0], [0.0, 11.106, 0.0], [0.0, 0.0, 32.58]], "sites_fractional": [["Si", 0.9918, 0.9647, 0.4276], ["Ge", 0.2842, 0.2627, 0.4344], ["Si", 0.9781, 0.4885, 0.435], ["Ge", 0.2593, 0.7516, 0.4212], ["Si", 0.4785, 0.9444, 0.421], ["Ge", 0.6812, 0.152, 0.4156], ["Si", 0.515, 0.4531, 0.4271], ["Ge", 0.7824, 0.7633, 0.4259], ["Si", 0.1118, 0.361, 0.3929], ["Ge", 0.3867, 0.1181, 0.3873], ["Si", 0.1188, 0.8654, 0.3804], ["Ge", 0.3955, 0.6069, 0.3878], ["Si", 0.636, 0.3533, 0.3802], ["Ge", 0.8814, 0.1125, 0.3872], ["Si", 0.6284, 0.8594, 0.3807], ["Ge", 0.8886, 0.618, 0.3833], ["Si", 0.0008, 0.2425, 0.3436], ["Ge", 0.2465, 0.0025, 0.3425], ["Si", 0.9998, 0.7451, 0.339], ["Ge", 0.2432, 0.4934, 0.3463], ["Si", 0.4998, 0.2445, 0.3403], ["Ge", 0.746, 0.9978, 0.3409], ["Si", 0.5008, 0.7392, 0.3408], ["Ge", 0.7481, 0.4986, 0.3418], ["Si", 0.1223, 0.125, 0.2983], ["Ge", 0.3778, 0.375, 0.2983], ["Si", 0.1223, 0.625, 0.2983], ["Ge", 0.3778, 0.875, 0.2983], ["Si", 0.6223, 0.125, 0.2983], ["Ge", 0.8778, 0.375, 0.2983], ["Si", 0.6223, 0.625, 0.2983], ["Ge", 0.8778, 0.875, 0.2983], ["Si", 0.0027, 0.0, 0.2557], ["Ge", 0.2472, 0.25, 0.2557], ["Si", 0.0027, 0.5, 0.2557], ["Ge", 0.2472, 0.75, 0.2557], ["Si", 0.5027, 0.0, 0.2557], ["Ge", 0.7472, 0.25, 0.2557], ["Si", 0.5027, 0.5, 0.2557], ["Ge", 0.7472, 0.75, 0.2557], ["Si", 0.1223, 0.375, 0.2131], ["Ge", 0.3778, 0.125, 0.2131], ["Si", 0.1223, 0.875, 0.2131], ["Ge", 0.3778, 0.625, 0.2131], ["Si", 0.6223, 0.375, 0.2131], ["Ge", 0.8778, 0.125, 0.2131], ["Si", 0.6223, 0.875, 0.2131], ["Ge", 0.8778, 0.625, 0.2131], ["Si", 0.0027, 0.25, 0.1704], ["Ge", 0.2472, 0.0, 0.1704], ["Si", 0.0027, 0.75, 0.1704], ["Ge", 0.2472, 0.5, 0.1704], ["Si", 0.5027, 0.25, 0.1704], ["Ge", 0.7472, 0.0, 0.1704], ["Si", 0.5027, 0.75, 0.1704], ["Ge", 0.7472, 0.5, 0.1704], ["Si", 0.1223, 0.125, 0.1278], ["Ge", 0.3778, 0.375, 0.1278], ["Si", 0.1223, 0.625, 0.1278], ["Ge", 0.3778, 0.875, 0.1278], ["Si", 0.6223, 0.125, 0.1278], ["Ge", 0.8778, 0.375, 0.1278], ["Si", 0.6223, 0.625, 0.1278], ["Ge", 0.8778, 0.875, 0.1278], ["Si", 0.9993, 0.9931, 0.082], ["Ge", 0.2434, 0.2601, 0.0835], ["Si", 0.0015, 0.5023, 0.089], ["Ge", 0.2544, 0.7487, 0.0867], ["Si", 0.5002, 0.0055, 0.082], ["Ge", 0.7381, 0.2537, 0.0839], ["Si", 0.4949, 0.5008, 0.0848], ["Ge", 0.7323, 0.7674, 0.0862], ["Si", 0.1088, 0.3885, 0.0412], ["Ge", 0.3899, 0.151, 0.0403], ["Si", 0.1366, 0.8634, 0.0409], ["Ge", 0.3879, 0.6372, 0.0403], ["Si", 0.6119, 0.382, 0.0398], ["Ge", 0.8734, 0.1273, 0.0401], ["Si", 0.6063, 0.871, 0.034], ["Ge", 0.8721, 0.6336, 0.0555], ["Si", 0.9467, 0.2968, 0.0032], ["Ge", 0.2449, 0.0231, 0.008], ["Si", 0.9707, 0.7086, 0.9989], ["Ge", 0.2293, 0.5307, 0.0026], ["Si", 0.5345, 0.2443, 0.9874], ["Ge", 0.7086, 0.0401, 0.9982], ["Si", 0.5508, 0.6822, 0.9848], ["Ge", 0.7518, 0.5176, 0.0097], ["O", 0.6115, 0.5001, 0.9011], ["Si", 0.6603, 0.1636, 0.9027], ["N", 0.2824, 0.7804, 0.7995], ["Si", 0.0431, 0.2638, 0.708], ["Si", 0.8501, 0.3395, 0.9357], ["O", 0.3109, 0.4531, 0.5929], ["N", 0.8576, 0.0029, 0.673], ["O", 0.6005, 0.6137, 0.7988], ["Si", 0.4959, 0.4784, 0.9304], ["N", 0.0793, 0.3992, 0.7241], ["Si", 0.3263, 0.845, 0.7523], ["O", 0.272, 0.9807, 0.9016], ["Si", 0.3889, 0.4034, 0.6326], ["Si", 0.0784, 0.0108, 0.5685], ["Si", 0.3721, 0.8059, 0.8426], ["O", 0.5009, 0.7616, 0.8646], ["O", 0.5052, 0.7485, 0.6472], ["O", 0.5041, 0.541, 0.9747], ["O", 0.0871, 0.8573, 0.8896], ["O", 0.0885, 0.5386, 0.4628], ["Si", 0.7895, 0.7453, 0.9429], ["Si", 0.2395, 0.5773, 0.5811], ["O", 0.2047, 0.5799, 0.5325], ["Si", 0.971, 0.6088, 0.6171], ["N", 0.566, 0.1563, 0.8585], ["O", 0.0151, 0.8303, 0.7849], ["O", 0.8832, 0.6917, 0.9085], ["Si", 0.4021, 0.2032, 0.5173], ["Si", 0.1504, 0.7836, 0.6854], ["N", 0.876, 0.4618, 0.9048], ["Si", 0.751, 0.6049, 0.8012], ["Si", 0.5693, 0.6086, 0.6482], ["O", 0.3719, 0.1324, 0.5588], ["O", 0.2119, 0.7364, 0.4726], ["N", 0.9638, 0.249, 0.9525], ["N", 0.5692, 0.0422, 0.773], ["O", 0.1123, 0.5958, 0.6043], ["Si", 0.8491, 0.3873, 0.6554], ["Si", 0.7427, 0.5383, 0.4858], ["Si", 0.3026, 0.0384, 0.8074], ["Si", 0.9647, 0.5767, 0.9201], ["O", 0.079, 0.0539, 0.4562], ["O", 0.7013, 0.2646, 0.5144], ["Si", 0.2138, 0.4839, 0.9295], ["O", 0.4958, 0.3028, 0.6299], ["Si", 0.9263, 0.893, 0.6399], ["O", 0.3337, 0.6872, 0.5912], ["O", 0.1153, 0.6378, 0.6873], ["Si", 0.0318, 0.0879, 0.5028], ["O", 0.003, 0.7051, 0.5113], ["O", 0.3497, 0.2625, 0.8704], ["O", 0.4899, 0.1165, 0.4912], ["Si", 0.0989, 0.5395, 0.7234], ["O", 0.1736, 0.0243, 0.8315], ["Si", 0.3419, 0.2961, 0.9182], ["N", 0.4444, 0.784, 0.7319], ["Si", 0.4975, 0.1692, 0.6549], ["N", 0.3198, 0.9992, 0.7568], ["O", 0.4546, 0.5225, 0.6503], ["Si", 0.8821, 0.7819, 0.4998], ["N", 0.1152, 0.5892, 0.9078], ["O", 0.7824, 0.3814, 0.6101], ["O", 0.7109, 0.0623, 0.4802], ["O", 0.8896, 0.81, 0.9748], ["O", 0.4999, 0.3819, 0.8235], ["Si", 0.7834, 0.1462, 0.514], ["O", 0.3701, 0.1586, 0.9392], ["N", 0.6048, 0.95, 0.5462], ["O", 0.6577, 0.5826, 0.6105], ["O", 0.1608, 0.1836, 0.6937], ["O", 0.7917, 0.9162, 0.7715], ["O", 0.9779, 0.1564, 0.7357], ["O", 0.7451, 0.4295, 0.6879], ["Si", 0.6935, 0.519, 0.7221], ["Si", 0.4535, 0.2479, 0.8367], ["O", 0.6512, 0.9348, 0.8422], ["Si", 0.1312, 0.7355, 0.7905], ["O", 0.2105, 0.9795, 0.584], ["O", 0.6086, 0.4318, 0.752], ["O", 0.8833, 0.5743, 0.5783], ["Si", 0.7077, 0.979, 0.6573], ["N", 0.7652, 0.8985, 0.6166], ["Si", 0.7597, 0.9339, 0.8748], ["N", 0.4311, 0.1846, 0.7065], ["O", 0.2927, 0.35, 0.6649], ["N", 0.6283, 0.6361, 0.6957], ["O", 0.0871, 0.1459, 0.5453], ["O", 0.1428, 0.113, 0.9778], ["N", 0.7333, 0.2977, 0.9035], ["Si", 0.1265, 0.642, 0.4966], ["N", 0.7354, 0.4681, 0.8287], ["O", 0.0787, 0.1075, 0.8994], ["O", 0.4884, 0.3299, 0.9465], ["N", 0.3844, 0.1721, 0.7983], ["N", 0.7038, 0.6508, 0.9743], ["O", 0.9134, 0.1688, 0.4925], ["O", 0.7475, 0.1186, 0.7287], ["Si", 0.0997, 0.1953, 0.9389], ["N", 0.409, 0.9551, 0.8343], ["N", 0.7712, 0.687, 0.4775], ["N", 0.8985, 0.8642, 0.4529], ["O", 0.2829, 0.2264, 0.4883], ["Si", 0.6904, 0.9913, 0.7446], ["N", 0.7022, 0.4877, 0.5351], ["O", 0.9902, 0.9755, 0.6041], ["O", 0.978, 0.5865, 0.9709], ["O", 0.8224, 0.7185, 0.8172], ["O", 0.4951, 0.7493, 0.9451], ["Si", 0.5822, 0.0033, 0.5007], ["O", 0.1132, 0.7488, 0.0067], ["Si", 0.7421, 0.9376, 0.5663], ["O", 0.9402, 0.5039, 0.6512], ["O", 0.8059, 0.074, 0.5558], ["N", 0.6092, 0.4682, 0.4683], ["Si", 0.3378, 0.0405, 0.5961], ["O", 0.8593, 0.4631, 0.4638], ["O", 0.4134, 0.9152, 0.6029], ["Si", 0.2944, 0.2068, 0.6786], ["Si", 0.3768, 0.0141, 0.9321], ["Si", 0.5468, 0.0242, 0.8259], ["Si", 0.8715, 0.131, 0.7017], ["O", 0.7641, 0.0611, 0.899], ["Si", 0.5961, 0.4641, 0.8005], ["Si", 0.5604, 0.7776, 0.703], ["O", 0.396, 0.3782, 0.4393], ["O", 0.1095, 0.6094, 0.7657], ["Si", 0.8813, 0.8482, 0.8031], ["N", 0.3503, 0.1193, 0.6398], ["N", 0.9162, 0.2612, 0.6742], ["Si", 0.5491, 0.8235, 0.9065], ["O", 0.0463, 0.8736, 0.6732], ["N", 0.6288, 0.1452, 0.9614], ["N", 0.7043, 0.8335, 0.9119], ["N", 0.6205, 0.0949, 0.647], ["O", 0.3496, 0.9475, 0.9751], ["O", 0.5416, 0.912, 0.4644], ["Si", 0.436, 0.106, 0.7513], ["O", 0.033, 0.9523, 0.524], ["N", 0.1927, 0.3229, 0.9322], ["O", 0.9344, 0.7426, 0.6298], ["N", 0.3558, 0.4651, 0.9117], ["O", 0.2881, 0.7457, 0.8792], ["Si", 0.7362, 0.4387, 0.8797], ["O", 0.4781, 0.3292, 0.5262], ["O", 0.7941, 0.5754, 0.7541], ["O", 0.8807, 0.9173, 0.848], ["O", 0.1924, 0.8075, 0.7327], ["Si", 0.6103, 0.3789, 0.5135], ["Si", 0.3742, 0.7905, 0.6234], ["Si", 0.7564, 0.5042, 0.5836], ["N", 0.651, 0.9024, 0.7017], ["Si", 0.1453, 0.7222, 0.8791], ["O", 0.8265, 0.8417, 0.5397], ["O", 0.5028, 0.9619, 0.9147], ["N", 0.8278, 0.3862, 0.9861], ["Si", 0.1444, 0.991, 0.8795], ["O", 0.3482, 0.8831, 0.4247], ["O", 0.2698, 0.8005, 0.6573], ["O", 0.0925, 0.6821, 0.8359]]}, "definitions": "The barrier for holes is the channel's valence edge less the insulator's, and that for electrons is the insulator's conduction edge less the channel's. By our own rule, the glass's valence edge passes over one filled level for every 20 anions, which in oxides usually puts it 0.2 to 0.7 eV under the highest, and with nitrogen can put it further. Its conduction edge passes over up to as many empty levels that are spread over fewer than ten atoms.", "notes_on_the_results": {"why_null": "Most of this design's stacks have no gap, so charge can cross their interfaces and pin the line-up. The mean barriers are left null, as are those of each stack with no gap."}, "run_times": ["r²SCAN and HSE06 on the channel's crystal in our DFT code (8 atoms): 40 s on 16 vCPUs (AMD EPYC).", "melt, quench and vibrations of the glass with PET-MAD, 6 runs (118 atoms): 2,823 to 2,901 s each on 4 vCPUs (AMD EPYC).", "r²SCAN relaxation of the glass in our DFT code, 6 runs (118 atoms): 81 to 374 s each on 16 vCPUs (AMD EPYC, Intel Xeon).", "levels of the glass in our DFT code, once with HSE06 and twice with dielectric-dependent PBE0, 6 runs (118 atoms): 159 to 203 s each on 16 vCPUs (AMD EPYC).", "melt and quench of the insulator on the channel with PET-MAD, 10 runs (247 atoms): 630 to 1,449 s each on 16 vCPUs (AMD EPYC, Intel Xeon).", "r²SCAN relaxation of the stack in our DFT code, 10 runs (247 atoms): 194 to 382 s each on 16 vCPUs (AMD EPYC, Intel Xeon)."]}